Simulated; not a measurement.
{"formula": "CoAu4Zn5", "space_group": "P4/mmm", "property": "plasma frequency and Fermi velocity", "method": {"name": "r²SCAN", "program": "The DFT code and BoltzTraP2 26.3.1", "known_error": "In our tests on 28 metals, its plasma frequencies missed the measured ones by 13% in the median and were mostly too high, most of all in the magnets Fe and FeSn, at 1.7 and 2.6 times the measured."}, "notes": ["BoltzTraP2 interpolated the bands from 1160 irreducible k-points. The sums over the Fermi surface are at 300 K, without spin–orbit coupling. The plasma frequency is Drude's, unscreened. All electrons are taken to have one mean free path λ, which isn't calculated. Correlations that make electrons heavier are left out.", "These are the figures of the magnetic order that is given, and can change much with that order.", "The remaining notes are on the crystal's structure and ground state.", "r²SCAN puts the magnetic metals Cr, Fe and Co too low in energy beside many of their compounds, so one that has been made can seem unstable, most of all where that element is among its competing phases.", "r²SCAN can give a metal moments that are too large, or that the real one lacks, and can choose the wrong order."], "values": {"plasma_frequency_eV": 6.6, "rms_fermi_velocity_1e5_m_per_s": 10.6, "resistivity_times_mean_free_path_1e-16_ohm_m2": 12.4, "lowest_plasma_frequency_eV": 4.75, "highest_plasma_frequency_eV": 7.35, "resistivity_times_mean_free_path_along_best_axis_1e-16_ohm_m2": 10.1, "resistivity_times_mean_free_path_along_worst_axis_1e-16_ohm_m2": 22.3}, "structure": {"cell": {"a": 3.119, "c": 15.353}, "sites": [["Co", "1a", 0, 0, 0], ["Au", "2g", 0, 0, 0.1879], ["Au", "2g", 0, 0, 0.395], ["Zn", "1d", 0.5, 0.5, 0.5], ["Zn", "2h", 0.5, 0.5, 0.0844], ["Zn", "2h", 0.5, 0.5, 0.2921]], "relaxed_in": "r²SCAN", "starting_structure": "a calculated one from the Alexandria database"}, "ground_state": {"method": "r²SCAN", "program": "dft", "energy_above_hull_meV_per_atom": 32, "magnetic_order": "antiferromagnetic"}, "notes_on_the_results": {"notes": ["The plasma frequency is 7.35 eV in the ab plane and 4.75 along c, with a root mean square of 6.60. On their own k-mesh, these sums have 0.22 states per eV and atom at the Fermi level.", "The resistivity times λ is 10.1 × 10⁻¹⁶ Ω m² in the ab plane and 22.3 along c, with a harmonic mean of 12.4."]}, "run_times": {"this_property": ["r²SCAN single point with band energies, 13 runs (20 atoms, 288 k-points, spin-polarised): from 33 s (bands at 40 k-points) to 2.2 min (bands at 320 k-points) on 16 vCPUs (AMD EPYC), summing to 19 min.", "BoltzTraP2, band interpolation and Boltzmann transport, 5 runs (20 atoms, 22 bands): from 13 s (40 irreducible k-points) to 34 s (1,160 irreducible k-points) on 4 vCPUs (AMD EPYC), summing to 1.7 min.", "Together these used 5.2 vCPU-hours."]}}